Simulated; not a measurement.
{"formula": "MgWO4", "space_group": "P2/c", "property": "an insulator's gap by self-consistent GW, with excitons in the screening", "method": {"name": "QSGW with the vertex, starting from the crystal as relaxed in r²SCAN", "program": "VASP 6.6.1; our DFT code", "as_run": ["QSGW with the vertex, by VASP on top of our DFT code's G₀W₀, on the structure that r²SCAN relaxed in our DFT code, without spin–orbit coupling or phonons. Starting from HSE06, the levels and orbitals are iterated in both G and the screening, first plainly and then with the attraction between electrons and holes in the screening."], "by_quantity": ["band gap, least direct gap: QSGW with the vertex"], "in_general": "Quasiparticle self-consistent GW, with a vertex that adds the attraction between electrons and holes to its screening, and so removes most of plain QSGW's excess. A like method missed measured gaps by 0.3 eV on average over 101 crystals (Großmann and colleagues, 2025). Spin–orbit coupling and phonons, which both narrow gaps, are left out. Our DFT code calculates the first step and VASP the further cycles. Our own scripts extrapolate the first step in plane waves and k-points, add the cycles' change, corrected for their coarse mesh, and interpolate onto denser bands.", "caveats": ["The vertex's step is from 12 k-points, with 32 filled bands and 26 empty ones. The numerical error is about ±0.25 eV, its largest part from the vertex's bands and cycles."]}, "notes": ["QSGW with the vertex, by VASP on top of our DFT code's G₀W₀, on the structure that r²SCAN relaxed in our DFT code, without spin–orbit coupling or phonons. Starting from HSE06, the levels and orbitals are iterated in both G and the screening, first plainly and then with the attraction between electrons and holes in the screening.", "The attraction between electrons and holes makes the electrons screen more strongly, and that is what narrows the gap.", "Spin–orbit coupling on W can narrow the gap by tenths of an eV or more where its p or d states form a band edge, above all a degenerate one."], "values": {"band_gap_by_QSGW_with_the_vertex_in_eV": 6.05, "least_direct_gap_by_QSGW_with_the_vertex_in_eV": 6.1}, "structure": {"cell": {"a": 4.685, "b": 5.687, "c": 4.923, "beta": 90.5}, "sites": [["Mg", "2e", 0, 0.1712, 0.25], ["W", "2f", 0.5, 0.6827, 0.25], ["O", "4g", 0.243, 0.1229, 0.5995], ["O", "4g", 0.284, 0.3925, 0.0634]], "relaxed_in": "r²SCAN", "starting_structure": "a measured one from the Crystallography Open Database"}, "notes_on_the_results": {"notes": ["Band gap by QSGW with the vertex: 6.05 eV, indirect, from a point near k = (0.26, 0, −0.27) to the zone-boundary point k = (0, 0.5, 0). The least direct gap is 6.10 eV, at the zone-boundary point k = (0, 0.5, 0). Other k-points, in another valley or along a flat band, lie so near an edge in energy that whether the gap is direct is too close to tell. Here k is in the reciprocal axes of the conventional cell.", "Between the two edge states HSE06 gives a gap of 4.87 eV, one step of GW from it gives 5.73, QSGW gives 6.47 and QSGW with the vertex gives 6.05."], "on_the_method": {"uncertainty_of_the_calculation": {"band gap": "0.25 eV"}}}, "run_times": {"this_calculation": ["Our DFT code, G₀W₀@HSE06 quasiparticle energies with their ground state, 2 runs (12 atoms, 346 bands, 100 eV screening cutoff): 3.8 min (16 k-points) and 9.6 min (32 k-points) on 4 vCPUs (Intel Xeon).", "Our DFT code, G₀W₀@r²SCAN quasiparticle energies with their ground state, 4 runs (12 atoms, 4 k-points): from 18 s (346 bands, 100 eV screening cutoff) to 7.6 min (1,310 bands, 260 eV screening cutoff) on 4 vCPUs (Intel Xeon), summing to 11 min.", "Our DFT code, r²SCAN single point with band energies, 2 runs (12 atoms, 72 k-points): 8 s (bands at 4 k-points) and 11 s (bands at 10 k-points) on 4 vCPUs (Intel Xeon)."]}}